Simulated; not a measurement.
{"formula": "NbCoZn", "space_group": "P-62m", "property": "optical response and colour of a metal", "method": {"name": "r²SCAN", "program": "dft", "known_error": "In our tests on 21 metals, its reflectance near 633 nm missed the measured one by 4 percentage points in the median, but by 19 to 28 in copper, TiN and AuAl₂, and in an earlier test by 38 in VN."}, "notes": ["The spectrum is that of independent particles, without local fields or spin–orbit coupling. The free electrons' damping isn't calculated, but taken as 0.1 eV. The transitions between bands are smeared by 0.1 eV, and their lifetimes, which would smooth peaks and dips, are left out.", "A reflectance is a flat surface's at normal incidence, and the colour is that of its mirror reflection in daylight. They and ε are means over polarisations. The film is free-standing and has that mean ε, and the sunlight is AM1.5G. The sphere is far smaller than the wavelength, and a value for a range is a mean over photon energy.", "These are the figures of the magnetic order that is given, and can change much with that order. The plasma energy and colour can be far off if the moments are false. Its magnetic order, with its orbitals, has less symmetry than the structure, and so adds to any difference between polarisations. Domains, or warmth, would average that part out.", "The lowest plasmon is taken as the first energy at which ε₁ rises through zero with an ε₂ under 2, or under 5 if that zero is sharp. The strongest peak of energy loss can lie far higher. Over 8 eV ε₁ often grazes zero, so the plasmon can be many eV wide, and another zero could have counted. Its energy hasn't been tested against measurement.", "The remaining notes are on the crystal's structure and ground state.", "r²SCAN puts the magnetic metals Cr, Fe and Co too low in energy beside many of their compounds, so one that has been made can seem unstable, most of all where that element is among its competing phases.", "r²SCAN can give a metal moments that are too large, or that the real one lacks, and can choose the wrong order."], "caution": "The crystal's structure or ground state is in some doubt; see the notes after the results.", "structure": {"cell": {"a": 6.891, "c": 3.041}, "sites": [["Nb", "3f", 0.3865, 0, 0], ["Co", "1a", 0, 0, 0], ["Co", "2d", "1/3", "2/3", 0.5], ["Zn", "3g", 0.7241, 0, 0.5]], "relaxed_in": "r²SCAN", "starting_structure": "a calculated one from the Alexandria database"}, "values": {"unscreened_plasma_energy_of_free_electrons_eV": 2.02, "least_unscreened_plasma_energy_over_polarisations_eV": 1.94, "polarisation_of_plasmon_and_onset": "along c", "lowest_plasmon_eV": 15.92, "interband_onset_eV": null, "reflectance_percent": {"450 nm": 59, "550 nm": 60, "633 nm": 61, "650 nm": 61}, "permittivity_at_633_nm": {"ε1": 4.4, "ε2": 35}, "interband_ε2": {"0.5 eV": 66, "0.75 eV": 45, "1 eV": 36, "1.25 eV": 32, "1.5 eV": 31, "2 eV": 34, "3 eV": 24, "5 eV": 7.5}, "colour_CIELAB": {"L*": 82, "a*": 1, "b*": 1, "C*": 1}, "sunlight_absorbed_by_an_opaque_piece_percent": 41, "daylight_through_a_10_nm_film_percent": 14, "width_of_hyperbolic_range_eV": 0.0, "absorption_of_a_small_sphere_in_water_um2_per_um3": {"400 to 700 nm": 9.4, "700 to 1350 nm": 3.2}, "mean_interband_ε2_from_800_to_2500_nm": 40}, "ground_state": {"method": "r²SCAN", "program": "dft", "energy_above_hull_meV_per_atom": 106, "magnetic_order": "ferrimagnetic", "kind_of_order_is_decided_in_this_method": false}, "notes_on_the_results": {"notes": ["The free electrons' plasma energy is 2.02 eV (1.9 across c and 2.2 along c). The plasmon is given for light polarised along c, where the crystal conducts best. That polarisation's ε₁ first rises through zero at 0.14 eV, but with an ε₂ of 208 that is too damped to count as a plasmon. The lowest zero that is sharp, or has little loss, is the plasmon at 15.92 eV.", "Up to 8 eV, the mean ε₂ of the transitions between bands has a local peak of 39 at 1.8 eV. For light polarised along c, the ε₂ of the transitions between bands is already over 1 at 0.3 eV, the lowest energy that is looked at, so no onset is given. A clear window, in which it stays under 1 just above the plasmon, is looked for only where the plasmon lies under 5 eV.", "The absorption of a small sphere of it in water has no strong, clear peak between 0.5 and 5 eV, but rises to 70 μm² per μm³ by 5 eV. The sphere's plasmon needs ε₁ near −3.5 and a small ε₂.", "From 2.28 eV to 2.85 eV, ε₁ is negative for one polarisation and positive for another, and that is the widest of several such stretches. But to count as hyperbolic it has to be larger in size than ε₂ in both, and no such range is 0.05 eV wide. Within that stretch it comes nearest at 2.68 eV, where ε is −4.1 + 24i across c and 4.5 + 27i along c.", "The remaining notes are on the crystal's structure and ground state.", "The magnetic order is undecided, since most of the net moment is that of Co spins, alone or in chains or layers, on which the other spins' couplings largely cancel, and no order was obtained that differs only in that these alternate."]}, "run_times": {"this_property": ["r²SCAN single point with independent-particle optics (9 atoms, 816 k-points, 135 bands, k·p interpolation between the k-points, spin-polarised): 79 s on 16 vCPUs (AMD EPYC)."]}}